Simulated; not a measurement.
{"formula": "MnPtAuZn", "space_group": "I-4m2", "property": "altermagnetism and spin splitting", "method": {"name": "r²SCAN", "program": "dft", "known_error": "Its classing of a given order agreed with a second analysis for all 137 antiferromagnets in our tests, so it is as sure as the calculated order and structure."}, "notes": ["In the calculated order, spins are opposed in half of the Mn–Mn pairs at 4.34 Å and in all at 4.64 Å. The real crystal's pattern can be another.", "The values leave out spin–orbit coupling.", "The remaining notes are on the crystal's structure and ground state.", "r²SCAN can give a metal moments that are too large, or that the real one lacks, and can choose the wrong order."], "structure": {"cell": {"a": 4.644, "c": 5.663}, "sites": [["Mn", "2a", 0, 0, 0], ["Pt", "2c", 0, 0.5, 0.25], ["Au", "2d", 0, 0.5, 0.75], ["Zn", "2b", 0, 0, 0.5]], "relaxed_in": "r²SCAN", "starting_structure": "a calculated one from the Alexandria database"}, "values": {"is_altermagnet": false, "largest_spin_moment_within_a_sphere_μB": 4.11}, "ground_state": {"method": "r²SCAN", "program": "dft", "energy_above_hull_meV_per_atom": 46, "magnetic_order": "antiferromagnetic"}, "notes_on_the_results": {"notes": ["It isn't an altermagnet, since a translation takes one spin's atoms to the other's, which makes the two spins' bands the same at every k-point. None of the orders that were searched is one.", "The remaining notes are on the crystal's structure and ground state.", "The crystal's relaxation began in space group F-43m with 4 atoms in the primitive cell, and didn't keep that symmetry."]}}